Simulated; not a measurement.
{"formula": "NbCrAl", "space_group": "Amm2", "property": "orbital make-up of the electronic states", "method": {"name": "r²SCAN, with Löwdin's projections of the states", "program": "our DFT code", "known_error": "In our tests on 61 crystals, our DFT code and VASP agreed within 0.05 eV on a centre and 1 point on a share nine times in ten, but another choice of orbitals often changes a share by 10 to 60% of itself, and typically moves a centre by 0.1 eV, or by 0.3 for an early metal's d and 0.7 for a metal's p."}, "notes": ["Our DFT code projects the states on free atoms' orbitals, made orthogonal by Löwdin's method, and our own script averages over energy, so counts and shares are approximate.", "A shell's centre is the mean energy of the middle 80% of its filled states, over all its element's atoms, and its marks are the means around their 10% and 90% points. Its count includes its share of the bonds, so a formally empty shell has one too.", "Energies are from the Fermi level, and states are counted down to −17 eV. A shell may have gaps between its marks, so its centre is a mean and needn't be a level. Weight in a distant band can pull a mark far out, and the centre too.", "Densities of states are of both spins, and are converged to about 5%, except beside narrow peaks and in dips. Those at the Fermi level are averaged over about 0.1 eV, so beside a steep edge they take in its tail.", "The rest of the states lies in shells that aren't named, such as most elements' outer s, or in no orbital, as between the atoms. Most metals' empty p shells aren't projected on, so their neighbours' counts and shares take in part of that weight.", "The remaining notes are on the crystal's structure and ground state.", "r²SCAN puts the magnetic metals Cr, Fe and Co too low in energy beside many of their compounds, so one that has been made can seem unstable, most of all where that element is among its competing phases.", "r²SCAN can give a metal moments that are too large, or that the real one lacks, and can choose the wrong order.", "r²SCAN's large moments on Cr made several metals' volumes over 5% too large in our tests."], "caution": "The crystal's structure or ground state is in some doubt; see the notes after the results.", "values": {"filled_shells": {"Nb 4d": {"electrons_per_atom": 4.3, "centre_eV": -1.84, "lower_mark_eV": -4.3, "upper_mark_eV": -0.5}, "Cr 3d": {"electrons_per_atom": 5.1, "centre_eV": -2.0, "lower_mark_eV": -3.6, "upper_mark_eV": -0.6}, "Al 3p": {"electrons_per_atom": 2.3, "centre_eV": -3.23, "lower_mark_eV": -6.7, "upper_mark_eV": -0.9}}, "states_at_the_fermi_level_per_eV_per_atom": 0.46, "mean_states_per_eV_per_atom_in_ranges_from_the_fermi_level": {"−1.5 to 0 eV": 0.96, "−0.3 to 0 eV": 0.6, "0 to 0.3 eV": 0.55, "0 to 1.5 eV": 0.75}, "shares_at_the_fermi_level_percent": {"Cr 3d": 42, "Nb 4d": 41, "Al 3p": 9, "the rest": 8}, "states_at_the_fermi_level_per_eV_per_atom_of_its_element": {"Nb 4d": 0.57, "Cr 3d": 0.58, "Al 3p": 0.12}}, "structure": {"cell": {"a": 8.344, "b": 5.044, "c": 8.675}, "sites": [["Nb", "4c", 0.1847, 0, 0], ["Nb", "4c", 0.3037, 0, 0.3326], ["Cr", "2a", 0, 0, 0.5025], ["Cr", "2b", 0.5, 0, 0.8346], ["Cr", "4d", 0, 0.2304, 0.2556], ["Al", "4c", 0.2441, 0, 0.6718], ["Al", "4e", 0.5, 0.2442, 0.08]], "relaxed_in": "r²SCAN", "starting_structure": "a calculated one from the Materials Project"}, "ground_state": {"method": "r²SCAN", "program": "our DFT code", "energy_above_hull_meV_per_atom": 110, "magnetic_order": "antiferromagnetic"}, "notes_on_the_results": {"notes": ["Within 1.5 eV of the Fermi level the density of states, per eV and atom and averaged over about 0.1 eV, is highest (1.27) at −1.30 eV. Within 1.5 eV of the Fermi level it is lowest (0.46) at the Fermi level.", "The remaining notes are on the crystal's structure and ground state.", "In its magnetic order, a distortion strains the crystal by up to 0.4% and shifts atoms by up to 0.03 Å, which is averaged out in the structure that is given."]}, "run_times": {"this_property": ["Our DFT code, r²SCAN single point with density of states (24 atoms, 140 k-points, 832-point k-mesh for the density of states, spin-polarised): 6.2 min on 16 vCPUs (AMD EPYC)."]}}